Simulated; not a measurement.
{"formula": "Tl3Mg2Cl7", "space_group": "Cmmm", "property": "refractive index and optical absorption", "method": {"name": "r²SCAN+rVV10 by independent particles, moved to HSE06's gap, without excitons, local fields, phonons or spin–orbit coupling", "program": "dft", "known_error": "In our tests on 54 crystals with direct gaps over 1.2 eV, it missed the refractive index measured below the gap by 3% on average, while Abbe numbers were about a quarter too high, and absorption near the edge was often only half the measured."}, "notes": ["If p, d or f levels of Tl form a band edge, spin–orbit coupling mixes them, which can shrink the spread between polarisations.", "The onsets share the error of HSE06's gap. In our tests on ten halides of Tl or Pb, HSE06 without spin–orbit coupling missed the measured gap by 0.3 eV on average, either way.", "In our tests on five halides of Tl or Pb, HSE06's gap with the coupling was 0.4 to 1.0 eV narrower than the measured one.", "Coordinates of k are in the reciprocal axes of the conventional cell.", "The remaining notes are on the crystal's structure and ground state.", "Without spin–orbit coupling, the gap in r²SCAN+rVV10 of a halide of Tl or Pb is typically about 10% too narrow.", "With spin–orbit coupling a gap in r²SCAN+rVV10 is usually too narrow, so it needn't be nearer the real one than the gap without."], "caution": "Some of these results are doubtful; see the notes after them.", "structure": {"cell": {"a": 4.981, "b": 24.718, "c": 4.858}, "sites": [["Tl", "2a", 0, 0, 0], ["Tl", "4i", 0, 0.1903, 0], ["Mg", "4j", 0, 0.3979, 0.5], ["Cl", "2c", 0.5, 0, 0.5], ["Cl", "4i", 0, 0.4011, 0], ["Cl", "4j", 0, 0.0985, 0.5], ["Cl", "4j", 0, 0.3001, 0.5]], "relaxed_in": "r²SCAN+rVV10", "starting_structure": "a calculated one from the Alexandria database"}, "values": {"refractive_index_at_long_wavelengths": 1.96, "electronic_permittivity": 3.85, "refractive_index_at_589_nm": 2.01, "refractive_index_at_589_nm_by_polarisation": {"along a": 2.02, "along b": 2.0, "along c": 2.02}, "birefringence_at_long_wavelengths": 0.019, "birefringence_at_589_nm": 0.021, "abbe_number": 26, "onset_of_direct_absorption_at_1_per_μm_eV": 4.71, "onset_above_band_gap_eV": 0.22, "onset_of_direct_absorption_at_10_per_μm_eV": 5.21, "direct_absorption_at_589_nm_per_μm": 0, "efficiency_of_an_ideal_solar_cell_0.5_μm_thick_by_direct_absorption_percent": 0.0}, "ground_state": {"method": "r²SCAN+rVV10", "program": "dft", "energy_above_hull_meV_per_atom": 21, "magnetic_order": "none"}, "notes_on_the_results": {"notes": ["Every transition is moved up by 0.65 eV, which makes the least direct gap 4.71 eV, as in HSE06. The band gap in HSE06 is 4.49 eV, and without phonons nothing is absorbed between the two.", "The transition across r²SCAN+rVV10's least direct gap, at a point near k = (0.48, 1, 0), is allowed: its Kane energy 2|p|²/m is 1.47 eV, as a mean over polarisations (4.4 along a, 0.00 along b and 0.00 along c).", "Some polarisation reaches 1 per μm at 4.71 eV, and at 5.04 eV all of them do, a spread of 0.33 eV. By axis, it is first reached at 4.71 eV along a, 4.99 eV along b and 5.04 eV along c.", "Up to 12 eV, the mean ε₂, smoothed by 0.1 eV, has peaks of 5.7 at 6.2 eV, 6.1 at 7.0 eV and 5.3 at 10.9 eV.", "Spin–orbit coupling, which is left out, narrows the least direct gap by 0.24 eV, and may move the onsets by as much.", "The remaining notes are on the crystal's structure and ground state.", "The crystal's strongest bonds, judged by their lengths, formed layers before its relaxation, and now form a three-dimensional network."]}, "run_times": {"this_property": ["HSE06 single point with band energies (12 atoms, 20 k-points, bands at 7 k-points): 16 s on 16 vCPUs (Intel Xeon).", "r²SCAN+rVV10 single point with independent-particle optics (12 atoms, 60 k-points, 109 bands, k·p interpolation between the k-points): 85 s on 4 vCPUs (Intel Xeon).", "r²SCAN+rVV10 single point with independent-particle optics (12 atoms, 60 k-points, 1 k-point for the optics, 28 empty bands): 33 s on 4 vCPUs (Intel Xeon).", "Together these used 12 vCPU-minutes."]}}